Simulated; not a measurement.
{"formula": "Ca2IrPdZn", "space_group": "Imm2", "property": "electron–phonon coupling and superconductivity", "method": {"name": "Harmonic phonons and their coupling to the electrons by linear response in PBEsol, with spin–orbit coupling, and then the isotropic Eliashberg equations, with an assumed μ* of 0.13, the conventional value (arXiv:cond-mat/9604124), which we take at the phonons' root mean square energy", "program": "dft", "known_error": "In our tests on 11 heavy superconductors it gave 0.4 to 3.4 times the measured transition temperatures, and typically 0.8 times."}, "notes": ["The mesh of phonons stands for a supercell 12 Å wide. The electrons' smearing of 0.4 eV, with which the phonons were calculated, can hide a weak charge-density wave. For the sums over the Fermi surface, the phonons and their coupling were interpolated onto a much denser mesh.", "With an eighth of the points on the mesh for the Fermi surface, λ comes out within 1%. The full mesh's density of states is within 3% of the converged one. The phonons' own mesh wasn't refined. At q = (0, 0.5, 0.5) and q = (0.5, 0.5, 0) in the reciprocal axes of the cell that is given, where a distortion would double the primitive cell, the phonons are merely interpolated, so an instability there could be missed.", "A transition temperature of zero means that none was found down to 0.1 K.", "It's in PBEsol since we don't run r²SCAN's linear response with spin–orbit coupling."], "caution": "Some of these results are doubtful; see the notes after them.", "values": {"electron_phonon_coupling_lambda": 0.22, "lambda_by_the_element_that_moves": {"Ca": 0.05, "Ir": 0.07, "Pd": 0.06, "Zn": 0.04}, "three_lowest_branches_share_of_lambda_percent": 38, "most_strongly_coupled_share_of_the_zone_that_gives_half_of_lambda_percent": 38, "superconducting_temperature_K": 0.0, "superconducting_temperature_at_other_mu_star_K": {"0.10": 0, "0.16": 0}, "superconducting_temperature_anisotropic_K": 0.0, "sommerfeld_coefficient_with_phonon_enhancement_mJ_per_K2_per_mol_of_formula_units": 5.6, "states_of_both_spins_at_fermi_level_per_eV_per_atom": 0.39, "plasma_energy_eV": 4.0, "root_mean_square_fermi_speed_1e6_m_per_s": 0.56, "coupling_weighted_logarithmic_mean_phonon_energy_meV": 12, "coupling_weighted_root_mean_square_phonon_energy_meV": 15, "lambda_times_mean_square_phonon_energy_meV2": 48, "phonon_energy_below_which_half_of_lambda_lies_meV": 12, "highest_phonon_energy_meV": 30}, "structure": {"cell": {"a": 4.155, "b": 8.676, "c": 5.708}, "sites": [["Ca", "4d", 0, 0.299, 0], ["Ir", "2a", 0, 0, 0.2634], ["Pd", "2a", 0, 0, 0.7376], ["Zn", "2b", 0, 0.5, 0.5174]], "relaxed_in": "r²SCAN", "starting_structure": "a calculated one from the Open Quantum Materials Database"}, "ground_state": {"method": "r²SCAN", "program": "dft", "energy_above_hull_meV_per_atom": 19, "magnetic_order": "none"}, "notes_on_the_results": {"notes": ["The values aren't for the structure given, but for the one to which it relaxes again in PBEsol without spin–orbit coupling, where its volume is 2.2% smaller."]}, "run_times": {"this_property": ["PBEsol single point, 2 runs (5 atoms): 5 s (96 k-points) and 19 s (864 k-points) on 4 vCPUs (Intel Xeon).", "PBEsol relaxation (5 atoms, 432 k-points, 6 steps): 17 s on 4 vCPUs (Intel Xeon).", "PBEsol+SOC DFPT electron–phonon coupling with its ground state, Boltzmann resistivity and Eliashberg equations (5 atoms, 432 k-points, 16-point q-mesh, 8,192-point fine k- and q-mesh): 4.1 h on 60 vCPUs (Intel Xeon).", "Together these used 249 vCPU-hours."]}}